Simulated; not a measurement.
{"formula": "BaRhZn", "space_group": "P-6m2", "property": "relaxed structure and formation energy", "method": {"name": "r²SCAN", "program": "dft", "known_error": "On alloys and other crystals with few anions or none in our tests, it missed measured formation enthalpies by 0.05 eV per atom and volumes by 1.5% on average. Its competing phases and elements may have used any of our builds. Put on one zero, their energies agreed within 0.13 meV per atom in nine of ten, but about one magnetic run in fifty ended in another state."}, "notes": ["A learned potential took the relaxation's first steps, and DFT finished it. No distortion of lower symmetry was looked for, except any that an order of spins or orbitals brings, so the crystal may be unstable against one.", "The hull is built from a list of measured and predicted phases of these elements, in the same method. Most of those were relaxed by a learned potential and then loosely by DFT, which in a few left the potential's cell as it was.", "In our tests the cohesive energies of 22 transition metals missed by 0.4 eV per atom on average, and a compound carries its elements' errors in proportion.", "The states at the Fermi level are averaged over about 0.1 eV.", "The formation energy is relative to bcc Ba, fcc Rh and hcp Zn."], "structure": {"cell": {"a": 4.324, "c": 4.694}, "sites": [["Ba", "1a", 0, 0, 0], ["Rh", "1d", "1/3", "2/3", 0.5], ["Zn", "1f", "2/3", "1/3", 0.5]], "relaxed_in": "r²SCAN", "before_relaxation": {"source": "a calculated one from the Alexandria database", "space_group": "P-6m2", "cell": {"a": 4.379, "c": 4.725}, "sites": [["Ba", "1a", 0, 0, 0], ["Rh", "1d", "1/3", "2/3", 0.5], ["Zn", "1f", "2/3", "1/3", 0.5]]}}, "values": {"formation_energy_eV_per_atom": -0.326, "energy_above_hull_meV_per_atom": 73, "cohesive_energy_eV_per_atom": 3.31, "band_gap_eV": 0.0, "states_at_fermi_level_per_eV_per_atom": 0.35, "unenhanced_sommerfeld_coefficient_mJ_per_K2_per_mol_of_atoms": 0.82, "density_g_per_cm3": 6.68, "volume_Å3_per_atom": 25.34, "magnetic_order": "none", "dimensions_of_bonding": 3, "is_polar": false, "nearest_neighbours_Å": {"Rh–Zn": 2.5, "Ba–Zn": 3.43}, "neighbours": {"Ba": "6 Zn at 3.43 Å and 6 Rh at 3.43 Å", "Rh": "3 Zn at 2.50 Å and 6 Ba at 3.43 Å", "Zn": "3 Rh at 2.50 Å and 6 Ba at 3.43 Å"}, "lowest_mixture_of_other_formulas": [{"formula": "Ba3Rh4Zn4", "space_group": "I-43m", "share_of_atoms": 0.733, "formation_energy_eV_per_atom": -0.416, "structure_is_from": "OQMD"}, {"formula": "Ba2RhZn", "space_group": "P6_3/mmc", "share_of_atoms": 0.267, "formation_energy_eV_per_atom": -0.351, "structure_is_from": "OQMD"}], "energy_above_that_mixture_meV_per_atom": 73}, "notes_on_the_results": {"notes": ["Another structure of this formula, one from Alexandria in space group P4/nmm, lies 38 meV per atom below the crystal. That structure has a formation energy of −0.364 eV per atom and 29.2 Å³ per atom, and is listed with 6 atoms in its primitive cell. On its own mesh of k-points, that structure's gap is zero in r²SCAN.", "No lower state came from starting with parallel spins."]}, "run_times": {"relaxation_and_ground_state": ["The learned potential PET-MAD, first guess at the structure, which DFT may not use (3 atoms): 9 s on 4 vCPUs (AMD EPYC).", "r²SCAN single point, 4 runs (3 atoms): from 7 s (135 k-points, spin-polarised) to 10 s (8×8×8 k-mesh, spin-polarised, light settings) on 4 vCPUs (Intel Xeon), summing to 32 s.", "r²SCAN relaxation (3 atoms, 648 k-points, 5 steps): 15 s on 4 vCPUs (Intel Xeon).", "r²SCAN relaxation (3 atoms, 3,150 k-points, 5 steps): 11 s on 16 vCPUs (Intel Xeon).", "r²SCAN single point with band energies (3 atoms, 9×9×9 k-mesh, bands at 228 k-points): 10 s on 4 vCPUs (Intel Xeon).", "Together these used 7.3 vCPU-minutes."]}}